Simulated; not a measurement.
{"formula": "LuNbO4", "space_group": "C2/m", "property": "large polarons", "method": {"name": "r²SCAN, by Fröhlich's model and Feynman's solution of it, from the band masses, the Born charges and the vibrations at Γ", "program": "dft", "known_error": "In our tests on six simple semiconductors and halides, the electrons' coupling lay within 20% of the value that follows from measurements in five (listed by Devreese, arXiv:cond-mat/0004497) and was half of it in CuCl (whose measured phonon we took from memory), and holes, edges of d or f bands and compounds of Pb, Bi or Po weren't tested."}, "notes": ["r²SCAN puts lutetium's filled 4f level too high, which may make the holes too heavy. In our tests on 66 wide-gap oxides of Lu, their conductivity mass in r²SCAN was typically 1.5 times that on HSE06's bands, and in 20 it was over twice that.", "Masses are in electron masses, at the polar phonons' energy from each band edge, and α is the Fröhlich coupling. The model leaves out short-range forces, which can trap a carrier whatever its α.", "Here k is in the reciprocal vectors of the cell that is given.", "The remaining notes are on the crystal's structure and ground state.", "In a wide-gap oxide of Ti, V, Nb, Ta, Mo or W, the gap in r²SCAN is typically 0 to 15% below the measured edge of absorption, by our tests."], "structure": {"cell": {"a": 13.281, "b": 3.954, "c": 7.047, "beta": 106.57}, "sites": [["Lu", "4i", 0.1962, 0, 0.2915], ["Nb", "4i", 0.0987, 0, 0.7102], ["O", "4i", 0.0496, 0, 0.3675], ["O", "4i", 0.1332, 0, 0.9779], ["O", "4i", 0.243, 0, 0.6415], ["O", "4i", 0.3753, 0, 0.3069]], "relaxed_in": "r²SCAN", "starting_structure": "a calculated one from the Materials Project"}, "values": {"electron_frohlich_coupling": 3.77, "electron_polaron_binding_meV": 249, "electron_polaron_mass_m_e": 3.3, "hole_frohlich_coupling": null, "hole_polaron_binding_meV": null, "hole_polaron_mass_m_e": null, "mean_longitudinal_polar_phonon_meV": 63}, "ground_state": {"method": "r²SCAN", "program": "dft", "energy_above_hull_meV_per_atom": 85, "magnetic_order": "none"}, "notes_on_the_results": {"notes": ["ε∞ is 4.05 and ε₀ is 45.0, and 1/ε∞ − 1/ε₀, as a mean over directions, is 0.212. The longitudinal polar modes that screen most lie between 25 and 115 meV. One mean stands for them only roughly.", "Electrons, at the zone-boundary point k = (0, 0, 0.5): the conductivity mass is 1.3, and α uses ⟨√m⟩² = 1.3. Summed over the polar modes, α is 3.77, and with a mean phonon of 62 meV the length √(ħ/2mω) is 6.8 Å. The polaron is bound by 249 meV, and its mass is 3.3. With the band's anisotropy, the coupling adds to the polaron's mass, to first order, as α = 4.23 would in a round band. By direction and band, the masses run from about 0.73 to 2.8 or more, so one mass stands for them only roughly.", "Holes, at a point near k = (0.11, 0.41, −0.29): the conductivity mass is 7.0, and α uses ⟨√m⟩² = 6.5. Summed over the polar modes, α is 8.38, and with a mean phonon of 62 meV the length √(ħ/2mω) is 3.1 Å. The polaron is bound by 644 meV, and its mass is 400. With the band's anisotropy, the coupling adds to the polaron's mass, to first order, as α = 10.43 would in a round band. By direction and band, the masses run from about 2.7 to 22 or more, so one mass stands for them only roughly. The polaron's binding and mass are unsure, since so strongly coupled a carrier may well trap itself and hop, which a large polaron's model doesn't describe. None of these numbers for the holes counts as a value, since in some directions their band turns back short of the energy at which its mass is fitted, so that the fitted masses jump from one direction to the next.", "Each band within 0.12 eV of an edge is calculated out to 0.4 Å⁻¹ from it, and interpolated smoothly between the calculated directions. The conductivity mass is from the carriers' mean squared speed in those bands, by Boltzmann's weights. Their kT is set to two fifths of the phonons' energy, so that a parabolic band's current would be carried at that energy.", "For the coupling and the range of masses, a band is taken as a parabola in each direction, which understates α and the polaron's mass where it flattens further out. Where it doesn't reach the phonons' energy, the parabola is fitted where it comes nearest to that, and is rough. In the coupling, a split-off band counts by its Boltzmann factor at 300 K, or is left out if it's over 0.04 eV away and flat in some direction. A polaron's mass is the conductivity mass times the factor that Feynman's whole solution gives for the ellipsoid that best fits its band.", "The remaining notes are on the crystal's structure and ground state.", "The crystal lies 85 meV per atom above another structure of this formula, one from the Materials Project in space group C2/c."]}, "run_times": {"this_property": ["r²SCAN DFPT Γ-point phonons, permittivity and Born charges with their ground state (12 atoms, 72 k-points, further k-points of its own for the field's response): 35 s on 16 vCPUs (AMD EPYC).", "r²SCAN single point with band energies, 2 runs (12 atoms, 72 k-points): 8 s (bands at 105 k-points) and 11 s (bands at 393 k-points) on 16 vCPUs (AMD EPYC).", "r²SCAN single point with band energies (12 atoms, 72 k-points, bands at 1 k-point): 8 s on 4 vCPUs (AMD EPYC).", "Together these used 15 vCPU-minutes."]}}